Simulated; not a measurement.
{"formula": "NiSc2B4O10", "space_group": "P2_1/c", "property": "magnetic ground state among collinear orders", "method": {"name": "r²SCAN+U (U = 2.4 eV on Ni)", "program": "dft", "known_error": "On oxides and halides with a U in our tests, it told rightly whether a magnet has a net moment or is an antiferromagnet in 158 of 184, missed measured ordered moments by 0.3 μB on average, and gave an order to 10 of 11 that really have none. Its competing phases and elements may have used any of our builds. Put on one zero, their energies agreed within 0.13 meV per atom in nine of ten, but about one magnetic run in fifty ended in another state."}, "notes": ["The moments are spins alone, and a site's is that within a sphere whose radius is about 0.4 of its atom's shortest bond.", "A label such as O1 counts that element's sites, in the structure's order.", "In our tests on oxides of divalent Mn or Ni, the gap in r²SCAN with a U was mostly too narrow, by up to 1.8 eV."], "caution": "Some of these results are doubtful; see the notes after them.", "structure": {"cell": {"a": 4.402, "b": 7.004, "c": 9.156, "beta": 90.37}, "sites": [["Ni", "2a", 0, 0, 0], ["Sc", "4e", 0.0013, 0.0944, 0.3392], ["B", "4e", 0.462, 0.5935, 0.6681], ["B", "4e", 0.472, 0.2293, 0.58], ["O", "4e", 0.217, 0.0939, 0.8261], ["O", "4e", 0.2391, 0.1009, 0.5331], ["O", "4e", 0.317, 0.0986, 0.1451], ["O", "4e", 0.3185, 0.6616, 0.8041], ["O", "4e", 0.3325, 0.7121, 0.5459]], "relaxed_in": "r²SCAN+U (U = 2.4 eV on Ni)", "starting_structure": "a guess, made by putting other elements into another crystal's structure, and relaxing or resizing it with learned potentials"}, "values": {"magnetic_order": "ferromagnetic", "kind_of_order_is_decided_in_this_method": false, "net_moment_μB_per_formula_unit": 2.0, "magnetisation_T": 0.17, "site_moments_μB": {"Ni": 1.67, "O1": 0.04, "O3": 0.04, "O5": 0.04}, "list_of_orders": [{"order": "spins opposed in none of the Ni–Ni pairs at 4.40 Å, all at 5.76 Å and none at 7.00 Å", "energy_meV_per_magnetic_atom": -0.1}, {"order": "spins opposed in none of the Ni–Ni pairs at 4.40 Å, half at 5.76 Å and none at 7.00 Å", "energy_meV_per_magnetic_atom": 0.0}, {"order": "spins opposed in none of the Ni–Ni pairs at 4.40 Å, half at 5.76 Å and all at 7.00 Å", "energy_meV_per_magnetic_atom": 0.0}, {"order": "parallel spins", "energy_meV_per_magnetic_atom": 0}, {"order": "spins opposed in all of the Ni–Ni pairs at 4.40 Å, half at 5.76 Å and all at 7.00 Å", "energy_meV_per_magnetic_atom": 0.1}]}, "ground_state": {"method": "r²SCAN+U", "program": "dft", "energy_above_hull_meV_per_atom": 0}, "notes_on_the_results": {"notes": ["By their coarse meshes of k-points, the list's energies can be several meV off.", "The lowest orders that were compared lie within 1 meV per magnetic atom of each other, so in this method the crystal would order only below about 10 K, if at all, unless other pairs of spins couple more strongly.", "The magnetic order is undecided, since the lowest states are too close to rank with confidence. One of them has opposed spins and no net moment, and the values are for another.", "No state is clearly lower than this one, of those found from nine collinear starts. The list's distances and energies, per Ni, are from rougher runs with fewer k-points, on the structure relaxed from parallel spins. With the full k-points, and relaxed only where that promised a gain, the best other state lies 0.1 meV per Ni lower. That is so slight that parallel spins are shown by convention. The gap depends on the order: in r²SCAN+U and on the same k-points, another state, with opposed spins and no net moment, has a gap that is 0.13 eV wider. The list leaves out further states, from +0.1 up."]}}